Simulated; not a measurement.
{"formula": "Sr2Ir2GaSn3", "space_group": "Cm", "property": "electric field gradients and quadrupole couplings", "method": {"name": "r²SCAN", "program": "dft", "known_error": "These runs use's own PAW data, which differ from the ground state's."}, "notes": ["The gradients are for atoms at rest. Vzz is the tensor's principal value of largest size. A coupling is the size of eQVzz/h, for the isotope's tabulated quadrupole moment Q (Stone, IAEA, INDC(NDS)-0833, 2021). A site's number counts its element's sites in the structure's order.", "Spin–orbit coupling is left out, which can move the gradients at and beside Ir and Sn. In our tests it moved some heavy elements' by next to nothing, and Bi's in Bi₂Se₃ by over half."], "caution": "Some of these results are doubtful; see the notes after them.", "structure": {"cell": {"a": 11.657, "b": 4.326, "c": 7.506, "beta": 89.99}, "sites": [["Sr", "2a", 0, 0, 0], ["Sr", "2a", 0.1196, 0, 0.4812], ["Ir", "2a", 0.2695, 0, 0.0074], ["Ir", "2a", 0.8364, 0, 0.4986], ["Ga", "2a", 0.7329, 0, 0.193], ["Sn", "2a", 0.3986, 0, 0.7016], ["Sn", "2a", 0.4027, 0, 0.2998], ["Sn", "2a", 0.7085, 0, 0.8056]], "relaxed_in": "r²SCAN", "starting_structure": "a calculated one from the Open Quantum Materials Database"}, "values": {"sites": {"Sr1": {"Vzz_1e21_V_per_m2": -7.44, "asymmetry": 0.68, "isotope": "87Sr", "quadrupole_coupling_size_MHz": 54.9, "highest_NQR_line_MHz": 8.79}, "Sr2": {"Vzz_1e21_V_per_m2": -6.51, "asymmetry": 0.98, "isotope": "87Sr", "quadrupole_coupling_size_MHz": 48.0, "highest_NQR_line_MHz": 7.35}, "Ir1": {"Vzz_1e21_V_per_m2": -9.76, "asymmetry": 0.31, "Vzz_axis": "along b", "isotope": "191Ir", "quadrupole_coupling_size_MHz": 193, "highest_NQR_line_MHz": 97.8}, "Ir2": {"Vzz_1e21_V_per_m2": -10.0, "asymmetry": 0.43, "Vzz_axis": "along b", "isotope": "191Ir", "quadrupole_coupling_size_MHz": 198, "highest_NQR_line_MHz": 102}, "Ga": {"Vzz_1e21_V_per_m2": 10.8, "asymmetry": 0.04, "isotope": "69Ga", "quadrupole_coupling_size_MHz": 44.6, "highest_NQR_line_MHz": 22.3}, "Sn1": {"Vzz_1e21_V_per_m2": 14.9, "asymmetry": 0.19}, "Sn2": {"Vzz_1e21_V_per_m2": 7.52, "asymmetry": 0.49}, "Sn3": {"Vzz_1e21_V_per_m2": 15.3, "asymmetry": 0.23}}}, "ground_state": {"method": "r²SCAN", "program": "dft", "energy_above_hull_meV_per_atom": 27, "magnetic_order": "none"}, "notes_on_the_results": {"notes": ["By Löwdin's projections in the DFT code, Ir1's d orbitals hold 8.21 electrons, and dxy + dx²−y² − (dxz + dyz)/2 − dz² is −0.01, with z along the axis of Vzz; Ir2's d orbitals hold 8.21 electrons, and dxy + dx²−y² − (dxz + dyz)/2 − dz² is −0.03, with z along the axis of Vzz. These counts move charge from anions to cations, so they compare only between sites with like neighbours, and to about 0.03 electron. A positive imbalance makes Vzz more positive, but uneven p orbitals, which aren't counted, often outweigh it.", "The gradient at Ir1 and Ir2 is less sure than the known error says.", "At Sr1, Sr2, Ga, Sn1, Sn2 and Sn3, a coarser mesh of k-points may change the gradient by up to a quarter, or by 0.04 × 10²¹ V/m² where it is small.", "Where the asymmetry is near 1, Vzz's sign and axis say little."]}, "run_times": {"this_property": ["r²SCAN single point with electric field gradients (8 atoms, 2,058 k-points): 60 s on 16 vCPUs (Intel Xeon).", "r²SCAN single point with electric field gradients on a coarser k-mesh as a check (8 atoms, 960 k-points): 70 s on 4 vCPUs (Intel Xeon).", "r²SCAN single point (8 atoms, 540 k-points): 23 s on 16 vCPUs (AMD EPYC).", "Together these used 27 vCPU-minutes."]}}